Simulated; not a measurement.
{"formula": "Ca6Ag5Al", "space_group": "Immm", "property": "electric field gradients and quadrupole couplings", "method": {"name": "r²SCAN", "program": "dft", "known_error": "In our tests on 74 crystals, 83 quadrupole couplings of various elements lay typically 10% from the measured ones, and within 25% four times in five, though small ones can be far off."}, "notes": ["The gradients are for atoms at rest. Vzz is the tensor's principal value of largest size. A coupling is the size of eQVzz/h, for the isotope's tabulated quadrupole moment Q (Stone, IAEA, INDC(NDS)-0833, 2021). A site's number counts its element's sites in the structure's order."], "caution": "Some of these results are doubtful; see the notes after them.", "structure": {"cell": {"a": 5.201, "b": 7.399, "c": 15.694}, "sites": [["Ca", "4g", 0, 0.2489, 0], ["Ca", "8l", 0, 0.2499, 0.3323], ["Ag", "2b", 0, 0.5, 0.5], ["Ag", "4i", 0, 0, 0.1661], ["Ag", "4j", 0.5, 0, 0.3386], ["Al", "2c", 0.5, 0.5, 0]], "relaxed_in": "r²SCAN", "starting_structure": "a calculated one from the Alexandria database"}, "values": {"sites": {"Ca1": {"Vzz_1e21_V_per_m2": -0.5, "asymmetry": 0.83, "isotope": "43Ca", "quadrupole_coupling_size_MHz": 0.49, "highest_NQR_line_MHz": 0.097}, "Ca2": {"Vzz_1e21_V_per_m2": -0.67, "asymmetry": 0.03, "isotope": "43Ca", "quadrupole_coupling_size_MHz": 0.665, "highest_NQR_line_MHz": 0.143}, "Ag1": {"Vzz_1e21_V_per_m2": -3.56, "asymmetry": 0.68}, "Ag2": {"Vzz_1e21_V_per_m2": 0.92, "asymmetry": 0.96}, "Ag3": {"Vzz_1e21_V_per_m2": 1.83, "asymmetry": 0.18}, "Al": {"Vzz_1e21_V_per_m2": 0.63, "asymmetry": 0.06, "Vzz_axis": "along b", "isotope": "27Al", "quadrupole_coupling_size_MHz": 2.23, "highest_NQR_line_MHz": 0.67}}}, "ground_state": {"method": "r²SCAN", "program": "dft", "energy_above_hull_meV_per_atom": 43, "magnetic_order": "none"}, "notes_on_the_results": {"notes": ["By Löwdin's projections, Al's p orbital along the axis of Vzz holds 0.91 electrons, and the two across it 0.96 each on average. These counts move charge from anions to cations, so they compare only between sites with like neighbours, and to about 0.03 electron. In our tests an imbalance of under 0.2 electron followed the gradient poorly.", "At Ca1, Ca2, Ag1, Ag2 and Ag3, a coarser mesh of k-points may change the gradient by up to a quarter, or by 0.04 × 10²¹ V/m² where it is small.", "Where the asymmetry is near 1, Vzz's sign and axis say little."]}, "run_times": {"this_property": ["r²SCAN single point with electric field gradients, 2 runs (12 atoms): 10 s (576 k-points) and 10 s (320 k-points) on 16 vCPUs (AMD EPYC).", "r²SCAN single point (12 atoms, 320 k-points): 18 s on 16 vCPUs (AMD EPYC).", "Together these used 10 vCPU-minutes."]}}